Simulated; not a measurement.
{"title": "The binding of Ga–In pairs in Ag", "host": {"structure": "face-centred cubic", "space_group": "Fm-3m (225)", "sites_in_the_supercell": 108, "its_shortest_side_Å": 12.3}, "method": "Plane-wave PAW DFT in VASP 6.6.1, at 0 K and with no zero-point energy, in one periodic supercell of the ideal crystal. The learned potential PET-MAD proposed starts, and r²SCAN relaxed them. PBEsol and RPBE are single points on those structures, scaled to each one's own volume, and might themselves prefer others. All three share r²SCAN's corrections for a denser k-mesh and for elastic images. Relaxations were at a fixed lattice, at 420 eV on a 2×2×2 shifted mesh. The pairs' began shaken, and any symmetry that they nearly ended with was then made exact. The guests' values are from final single points at 500 eV, on a 4×4×4 shifted mesh, with Gaussian smearing of 0.2 eV extrapolated to none. The denser mesh is 6×6×6 shifted, with r²SCAN's density held, so VASP warns of its stress and forces, which aren't used. The potential relaxed 15 placings of the pair, and r²SCAN 3 of those: the nearest few, and the potential's lowest. So a lower form, or a bound one further apart, can have been missed. No run with a guest had spin.", "definitions": "A binding energy is the total energy of the two lone guests' cells, less that of the pair's cell and the perfect one, so it's positive where they attract. It's corrected for each cell's elastic energy with its periodic images, by point dipoles in an anisotropic continuum, from r²SCAN's stresses and stiffness in all three methods. Each guest is on the site that r²SCAN found lowest for it alone, of those listed as tried, and may shift in a pair. Only the lowest place of each sort is given, and another, such as a second kind of void, can lie within 0.03 eV. The host lacks only the atoms that the guests replace. No further vacancy, antisite or third guest takes part, and nothing precipitates, though any of those may lie far lower. Spins are collinear, with no spin–orbit coupling. A relaxation volume is that by which the free crystal would swell, and a moment is that in the atom's own sphere. A guest's neighbours are the host's atoms up to 0.35 Å beyond its nearest. A lone guest's offset of under 0.1 Å from its site may only be left from a shaken start.", "lab_check": "Pairs of two substitutional guests narrowly missed one of our marks against measurements. For five first-neighbour pairs of In in Cu and Ag, measured by perturbed angular correlation (tabulated by Baumvol et al., Phys. Rev. B 22, 5115), r²SCAN's mean error is 0.032 eV, or 29% of their mean binding, where the mark was 30%. But its mean error in their differences is 78% of the mean difference, where the mark was 70%. The sign is right in those five, and in five of six others of In in Ag (measured by Sternik and Królas). The sixth, In–Mn, attracts in the lab, while r²SCAN finds next to no binding. No other host, and no non-metal guest, was checked.", "known_errors": "The cell's size is probably the largest error. Going from 108 to 256 atoms moved r²SCAN's binding energy of the closest pair by 0.004 eV (2%) for Al–Al in Cu and 0.005 (10%) for Cu–Cu in Al, but by 0.08 (48%) for Ti–O in Al, whose greatest fell by 0.06 (60%). So one of under about 0.1 eV may be the cell's, even where the methods agree. Relaxing at the coarser settings can leave 0.02 eV, which is 20% of a weak binding of 0.1 eV. In five cases, denser meshes moved r²SCAN's by up to 0.024 eV (at most 14% of a case's largest), and the other two methods', with the shared correction, by up to 0.04 (at most 42%). In two, a higher cutoff with harder datasets moved them by up to 0.008 eV (5%). Those tests moved a lone guest's relaxation volume by up to 1.3 Å³ (20%). A harder search with the same potential, from another seed, found no lower pair in 6 of 6 cases. All these tests were in Al or Cu, but for one of the self-consistent mesh in Mo. Halving the smearing moves a binding energy by 0.005 eV on average (5% of a weak one), and by up to 0.025. No second code has repeated these values.", "host's_volume_per_atom_Å³": {"r²SCAN": 17.31, "PBEsol": 16.64, "RPBE": 18.67}, "lone_guests_in_r²SCAN": {"Ga": {"site": "in place of Ag", "neighbours_Å": "12 Ag at 2.89", "off_its_site_Å": 0.0, "Bader_charge": 0.27, "relaxation_volume_Å³": -2.1, "principal_elastic_dipoles_eV": [-1.4, -1.4, -1.4]}, "In": {"site": "in place of Ag", "neighbours_Å": "12 Ag at 2.93", "off_its_site_Å": 0.0, "Bader_charge": 0.47, "relaxation_volume_Å³": 3.2, "principal_elastic_dipoles_eV": [2.1, 2.1, 2.1]}}, "pairs": [{"distance_Å": 3.06, "binding_energy_eV": {"r²SCAN": -0.048, "PBEsol": -0.101, "RPBE": -0.031}, "of_which_the_corrections_eV": {"for_images": -0.001, "to_the_densest_mesh": -0.007}, "r²SCAN": {"their_sites'_distance_Å": 2.9, "shared_neighbours": 4, "change_in_relaxation_volume_Å³": 1.4, "host's_largest_move_Å": 0.04, "Ga": {"neighbours_Å": "1 Ag at 2.80, 4 Ag at 2.84, 2 Ag at 2.90, 4 Ag at 2.95", "off_its_site_Å": 0.13, "Bader_charge": 0.23}, "In": {"neighbours_Å": "9 Ag at 2.92, 2 Ag at 2.94", "off_its_site_Å": 0.02, "Bader_charge": 0.44}}}, {"distance_Å": 4.14, "binding_energy_eV": {"r²SCAN": -0.022, "PBEsol": -0.05, "RPBE": -0.011}, "of_which_the_corrections_eV": {"for_images": -0.001, "to_the_densest_mesh": -0.027}, "r²SCAN": {"their_sites'_distance_Å": 4.11, "shared_neighbours": 4, "change_in_relaxation_volume_Å³": 0.9, "host's_largest_move_Å": 0.03, "Ga": {"neighbours_Å": "4 Ag at 2.88, 4 Ag at 2.89, 4 Ag at 2.90", "off_its_site_Å": 0.02, "Bader_charge": 0.27}, "In": {"neighbours_Å": "4 Ag at 2.92, 4 Ag at 2.93, 4 Ag at 2.94", "off_its_site_Å": 0.01, "Bader_charge": 0.47}}}, {"distance_Å": 5.04, "binding_energy_eV": {"r²SCAN": 0.006, "PBEsol": -0.019, "RPBE": 0.015}, "of_which_the_corrections_eV": {"for_images": -0.001, "to_the_densest_mesh": 0.003}, "r²SCAN": {"their_sites'_distance_Å": 5.03, "shared_neighbours": 2, "change_in_relaxation_volume_Å³": 0.8, "host's_largest_move_Å": 0.04, "Ga": {"neighbours_Å": "1 Ag at 2.86, 2 Ag at 2.87, 4 Ag at 2.88, 2 Ag at 2.89, 2 Ag at 2.91, 1 Ag at 2.92", "off_its_site_Å": 0.03, "Bader_charge": 0.27}, "In": {"neighbours_Å": "3 Ag at 2.92, 6 Ag at 2.93, 3 Ag at 2.94", "off_its_site_Å": 0.01, "Bader_charge": 0.46}}}], "greatest_binding_energy_of_these_eV": {"r²SCAN": 0.006, "PBEsol": -0.019, "RPBE": 0.015}, "the_methods'_agreement": {"the_closest_form": "repels in r²SCAN, PBEsol and RPBE", "each_method's_lowest_form": "is within 0.02 eV of no binding in r²SCAN, PBEsol and RPBE", "methods_that_prefer_another_form_than_r²SCAN's_by_over_0.02_eV": "none"}, "atoms_near_r²SCAN's_lowest_pair_Å": "Ga 0.00 0.00 0.00; In 2.08 -2.08 -4.09; Ag -2.02 2.02 0.01; Ag -2.03 -0.01 -2.04; Ag 0.01 2.03 -2.04; Ag -2.02 -0.02 2.05; Ag 0.02 2.02 2.05; Ag 2.06 0.00 -2.02; Ag 0.00 -2.06 -2.02; Ag 2.06 2.02 0.01; Ag -2.02 -2.06 0.01; Ag 2.06 -0.02 2.05; Ag 0.02 -2.06 2.05; Ag 2.06 -2.06 0.02; Ag 2.07 -4.14 -2.02; Ag 4.14 -2.07 -2.02; Ag 4.14 -4.14 -4.10; Ag 4.14 0.00 -4.10; Ag 0.00 -4.14 -4.10; Ag 2.07 -4.15 -6.17; Ag 4.15 -2.07 -6.17; Ag 2.08 0.00 -6.17; Ag 0.00 -2.08 -6.17; Ag 0.00 0.00 -4.11", "doubts": ["Some of these results are doubtful; see the notes after them."], "notes_on_the_results": {"doubts": ["At 4.14 Å, the correction to the densest mesh is over half the size of r²SCAN's binding energy, and a denser one could change it again. The methods share that correction, so their agreement doesn't test it."]}, "run_times": ["a reference's energy against its size, by r²SCAN in VASP (1 atoms): 151 s on 32 vCPUs (AMD EPYC).", "a reference's energy against its size, by PBEsol in VASP (1 atoms): 57 s on 32 vCPUs (AMD EPYC).", "a reference's energy against its size, by RPBE in VASP (1 atoms): 54 s on 32 vCPUs (AMD EPYC).", "a relaxation by r²SCAN at the quick settings, in VASP, 6 runs (108 atoms): 757 to 3,029 s each on 32 vCPUs (AMD EPYC, Intel Xeon).", "the strained host, for its stiffness, by r²SCAN in VASP, 6 runs (1 atoms): 492 to 658 s each on 32 vCPUs (AMD EPYC).", "tests of the perfect cell for a distortion and a moment, by r²SCAN in VASP (108 atoms): 5,151 s on 32 vCPUs (Intel Xeon).", "a single point by r²SCAN at the final settings, and on a denser mesh with its density held, in VASP, 6 runs (108 atoms): 2,199 to 9,313 s each on 32 vCPUs (AMD EPYC, Intel Xeon).", "a search with the learned potential PET-MAD, 3 runs: 32 to 60 s each on 8 vCPUs (AMD EPYC, Intel Xeon).", "a single point by PBEsol at the final settings, in VASP, 6 runs (108 atoms): 362 to 1,752 s each on 32 vCPUs (AMD EPYC, Intel Xeon).", "a single point by RPBE at the final settings, in VASP, 6 runs (108 atoms): 410 to 3,620 s each on 32 vCPUs (AMD EPYC, Intel Xeon)."]}